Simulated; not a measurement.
{"material": "an amorphous solid of 50.0% Se, 50.0% Te by atoms", "nominal_atomic_percent": {"Se": 50.0, "Te": 50.0}, "how_its_cells_were_made": "A learned potential (a NEP) cooled 6 melts of about 100 atoms (starting temperature 1200 K) at 0.7 K/ps, under 0.3 GPa, and another, PET-MAD, annealed them. VASP, in r²SCAN+rVV10 without spin, then relaxed each glass's atoms and volume at 0 K. The melts were cooled under a load, which was chosen to bring six trial glasses near their measured densities. So fast a quench leaves more disorder than a real glass has, and the composition may really crystallise or unmix.", "cell": "Number 4 of 6. One cell's values scatter about the glass's.", "atoms_in_the_cell": {"Se": 50, "Te": 50}, "structure": {"method": "A learned potential's quench, last relaxed in r²SCAN+rVV10 by our DFT code.", "cubic_cell_side_angstrom": 14.97, "positions_angstrom": {"Se": [[4.19, 6.69, 9.62], [2.61, 10.66, 2.54], [3.58, 0.03, 2.95], [3.12, 13.98, 0.74], [6.82, 10.15, 6.15], [13.61, 12.78, 10.59], [10.04, 7.85, 12.3], [5.2, 10.1, 11.88], [4.85, 3.82, 12.51], [8.78, 10.27, 9.46], [8.25, 5.81, 3.85], [12.46, 10.89, 6.2], [12.75, 1.65, 7.52], [5.64, 13.96, 9.91], [7.17, 6.37, 1.84], [13.01, 6.36, 14.72], [5.05, 6.97, 14.03], [8.05, 13.49, 1.87], [1.61, 2.15, 6.01], [6.74, 1.3, 0.17], [2.77, 7.24, 7.85], [3.54, 9.4, 7.26], [6.92, 1.61, 2.93], [2.92, 2.25, 2.56], [0.39, 11.07, 8.15], [1.59, 11.51, 12.16], [0.01, 7.56, 0.24], [14.17, 4.43, 3.35], [13.77, 0.54, 0.96], [9.44, 8.85, 0.61], [9.11, 0.94, 9.06], [10.03, 5.02, 0.02], [12.09, 3.57, 4.13], [0.93, 2.85, 14.24], [12.2, 8.78, 9.01], [3.18, 12.74, 6.24], [3.7, 0.03, 9.17], [11.61, 12.23, 1.0], [14.48, 8.04, 9.36], [3.14, 13.19, 12.73], [4.97, 7.28, 4.78], [5.65, 2.73, 6.13], [9.09, 1.23, 14.45], [9.41, 12.03, 13.15], [6.03, 10.9, 0.09], [9.77, 9.43, 3.91], [11.67, 3.61, 8.25], [6.37, 13.91, 5.97], [11.79, 0.09, 2.23], [2.62, 2.98, 9.98]], "Te": [[3.34, 5.11, 14.71], [2.58, 10.72, 9.33], [7.77, 9.39, 13.64], [11.78, 14.54, 10.69], [9.46, 13.79, 3.93], [13.7, 3.03, 0.35], [12.47, 13.22, 7.3], [13.86, 9.57, 2.68], [8.73, 4.38, 11.17], [4.11, 0.32, 6.13], [2.08, 7.1, 11.87], [0.79, 9.18, 4.66], [11.48, 13.7, 13.67], [3.52, 9.12, 13.4], [2.41, 0.42, 11.55], [4.31, 11.9, 3.95], [11.63, 9.67, 11.34], [11.7, 9.85, 0.02], [7.84, 0.9, 5.3], [0.34, 5.09, 5.59], [14.53, 8.53, 11.96], [11.88, 3.2, 12.73], [6.34, 6.1, 8.19], [1.18, 12.5, 1.32], [12.74, 11.86, 3.81], [4.9, 1.42, 13.23], [8.45, 7.0, 10.28], [5.4, 8.24, 2.5], [7.05, 11.14, 2.37], [13.06, 5.81, 12.16], [7.79, 4.74, 13.75], [6.39, 9.65, 8.61], [14.8, 4.96, 8.66], [14.0, 7.54, 6.07], [10.28, 2.61, 1.21], [5.16, 3.62, 2.15], [7.19, 0.85, 10.84], [8.56, 12.55, 10.81], [14.13, 12.44, 13.17], [5.94, 3.33, 8.6], [13.68, 1.65, 11.33], [0.62, 2.15, 8.28], [3.65, 5.17, 4.14], [9.47, 10.26, 6.3], [1.76, 6.33, 1.84], [10.5, 7.0, 3.84], [12.34, 1.12, 4.83], [9.12, 3.29, 7.95], [0.71, 4.27, 11.3], [0.37, 13.3, 6.79]]}}, "density": {"method": "The volume that VASP's r²SCAN+rVV10 gave after the learned potential's quench.", "known_error": "It was about 4% under the measured density in 32 chalcogenide glasses and films.", "g_per_cm3": 5.11}, "thermal_conductivity": {"method": "Calculated by the harmonic theory of Allen and Feldman, in r²SCAN+rVV10 without spin, by our plane-wave PAW DFT code. That relaxed the cell's atoms again at its volume, to 0.003 eV/Å, and found its force constants by perturbation theory, at 300 eV and Γ. They were interpolated to 4×4×4 wavevectors. The long-ranged forces of the Born charges are left out in this cell, and the levels there are smeared by 0.05 eV. A mode's diffusivity sums its couplings to the others by the heat flux, and we gave that sum's delta function a Gaussian's standard deviation of 0.29 meV, which is four spacings of the lower half of the modes. The modes have Bose–Einstein statistics, and the structure is frozen at every temperature. Anharmonicity, the long free paths of sound waves, any electrons' heat and a film's interfaces are left out.", "known_error": "It usually reads low, and it failed its check on changes. For about 35 chalcogenide glasses and films at room temperature, it gave a median of about 0.75 of the measured value, and 0.6 to 1.15 for eight in ten. Most bulk selenides read about 0.7, as did Ge₂Sb₂Te₅, the best-measured film, while one laboratory's films and two Te-rich glasses mostly read high. It followed the changes among bulk Ge–Ga–Se glasses, but among like tellurides it did worse than assuming none. Other temperatures are unchecked, and many such glasses soften or crystallise below 600 K.", "at_300_k_w_per_m_k": 0.144, "along_x_y_and_z_at_300_k_w_per_m_k": [0.144, 0.143, 0.146], "by_temperature_w_per_m_k": {"100 K": 0.136, "150 K": 0.141, "200 K": 0.143, "250 K": 0.144, "300 K": 0.144, "400 K": 0.145, "500 K": 0.145, "600 K": 0.145}, "notes_on_the_results": {"cautions": ["Its response to a field was very uneven, or off by over 10% by the program's estimate, so it was run again without the field."]}}, "run_times": ["r²SCAN+rVV10 relaxation, perturbation theory with a field and Allen–Feldman sums in our DFT code (100 atoms): 3,323 s on 16 vCPUs (AMD EPYC).", "r²SCAN+rVV10 relaxation, perturbation theory and Allen–Feldman sums in our DFT code (100 atoms): 3,136 s on 16 vCPUs (AMD EPYC)."]}